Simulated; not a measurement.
{"formula": "Cu2AlBSe4", "space_group": "I-4", "property": "quasiparticle band gap", "method": {"name": "G₀W₀ from r²SCAN with the DFT code's correction for the incomplete basis, without phonons or spin–orbit coupling, but for the values that name the coupling", "program": "The DFT code, with the basis correction from", "known_error": "In our tests on 40 compounds of Cu, G₀W₀ from r²SCAN with the basis correction and the self-energy's diagonal alone missed 26 measured band gaps by 0.3 eV on average (by 14% in the median) and by 0.8 at worst, and was too wide in 6 and too narrow in 20. It lay from 0.19 eV below to 0.78 eV above the 14 measured optical gaps, which excitons can lower, and differed from them by 7% in the median. Spin–orbit coupling was included in those tests."}, "notes": ["For the gap with spin–orbit coupling, each band edge is moved as the coupling moves it in r²SCAN."], "structure": {"cell": {"a": 5.424, "c": 10.442}, "sites": [["Cu", "2a", 0, 0, 0], ["Cu", "2c", 0, 0.5, 0.25], ["Al", "2b", 0, 0, 0.5], ["B", "2d", 0, 0.5, 0.75], ["Se", "8g", 0.222, 0.2754, 0.8645]], "relaxed_in": "r²SCAN", "starting_structure": "a calculated one from the Open Quantum Materials Database"}, "values": {"band_gap_eV": 2.71, "gap_type": "direct", "valence_top_at": "Γ", "conduction_bottom_at": "Γ", "least_direct_gap_eV": 2.71, "numerical_error_eV": 0.25, "quasiparticle_weight_at_valence_top": 0.73, "quasiparticle_weight_at_conduction_bottom": 0.8, "gap_between_the_same_states_in_r²SCAN_eV": 1.83, "gap_between_the_same_states_with_bare_exchange_eV": 10.8, "band_gap_with_spin_orbit_eV": 2.69, "least_direct_gap_with_spin_orbit_eV": 2.69}, "ground_state": {"method": "r²SCAN", "program": "dft", "energy_above_hull_meV_per_atom": 35, "band_gap_eV": 1.83, "magnetic_order": "none"}, "notes_on_the_results": {"notes": ["On 64 k-points, with the screening and the empty bands cut off at 100 eV, G₀W₀'s gap is an unconverged 2.32 eV between the final edge states. Extrapolating the mesh, from 32 and 64 points, changes that by +0.02 eV. The DFT code's own correction for the incomplete basis, taken from two further runs on that finer mesh, one without it and one with it and with the program's own choice of bands and screening cutoff, changes it by +0.37 eV. The numerical error is about ±0.25 eV, mostly from the basis. The basis's share of that error isn't measured for this crystal, but is taken as 40% of the correction, and at least 0.25 eV.", "The compact d levels of Cu converge very slowly with the basis in GW, so where they form a band edge, the gap rests on the DFT code's correction for that basis, and may be off by a few tenths of an eV.", "As is usual, this G₀W₀ takes only the self-energy's diagonal, and linearises the quasiparticle equation. The weights Z are from the runs without the basis correction.", "The DFT code gives the quasiparticle levels and their correction for the basis, and our own scripts extrapolate them in k-points and interpolate them onto a denser mesh of k-points."]}, "run_times": {"this_property": ["G₀W₀@r²SCAN quasiparticle energies with their ground state, 2 runs (8 atoms, 403 bands, 100 eV screening cutoff): 13 s (16 k-points) and 23 s (32 k-points) on 4 vCPUs (AMD EPYC).", "G₀W₀@r²SCAN quasiparticle energies with their ground state (8 atoms, 4×4×4 k-mesh, 403 bands, 100 eV screening cutoff): 24 s on 16 vCPUs (AMD EPYC).", "r²SCAN single point with band energies, 3 runs (8 atoms, 75 k-points): from 6 s (bands at 4 k-points) to 7 s (bands at 1 k-point) on 4 vCPUs (AMD EPYC), summing to 20 s.", "G₀W₀@r²SCAN quasiparticle energies without the basis correction, with their ground state (8 atoms, 4×4×4 k-mesh, 403 bands, 100 eV screening cutoff): 56 s on 4 vCPUs (Intel Xeon).", "G₀W₀@r²SCAN quasiparticle energies with the basis correction, with their ground state (8 atoms, 4×4×4 k-mesh, 273 bands, 100 eV screening cutoff): 61 s on 4 vCPUs (Intel Xeon).", "r²SCAN+SOC single point with band energies (8 atoms, 75 k-points, with a search for the band edges over many further k-points): 14 s on 16 vCPUs (AMD EPYC).", "Together these used 22 vCPU-minutes."]}}